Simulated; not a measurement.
{"defect": "a dangling bond on As, backed by one As, one Ga and one In", "passivant": "Se in place of the As", "place": "0.9 Å into the In₀.₅Ga₀.₅As from interface 1, the upper As-terminated (001) face of In₀.₅Ga₀.₅As under Al₂O₃", "stack": "Al₂O₃ on As-terminated In₀.₅Ga₀.₅As(001)", "series": ["one dangling bond's passivants (at H105, a dangling bond on As, backed by one As, one Ga and one In) in a stack of Al₂O₃ on As-terminated In₀.₅Ga₀.₅As(001), by the passivant", "Se in place of the As on the dangling bonds in a stack of Al₂O₃ on As-terminated In₀.₅Ga₀.₅As(001)"], "model": "The clean cell has 247 atoms and is 11.8 × 11.7 Å in the plane. It repeats 20 Å of In₀.₅Ga₀.₅As and 12 Å of amorphous Al₂O₃, with no vacuum. The cell is a periodic stack of 20 Å of In₀.₅Ga₀.₅As(001), at its own r²SCAN lattice in the plane, and 12 Å of amorphous Al₂O₃, of about 3.2 g/cm³. The alloy is ordered, with In and Ga in alternate planes that are normal to the interface. The channel's two faces have 13 As–Al and 4 As–H bonds, and 4 As–As between their own atoms. The film has just enough oxygen to close every shell. The learned potentials NEP89 and PET-MAD melted the film and cooled it over about 110 ps, with restraints that kept the faces' chosen bonds, the layers and a small dipole, and kept it from crystallising. It was chosen from several such quenches for a clean gap and a weak field in the channel, in r²SCAN. r²SCAN made and undid 12 defects in it, to let it settle, and relaxed its atoms and its period. A real interface has many local structures, and this is only one model. Its faces' As was allowed to bond to the film's metal but not to O, which sets a large dipole. Seven As atoms there are threefold. In HSE06 the film's bands, and probably its defects' levels with them, lie 1.7 eV lower against the channel than on a cation-terminated (001) face, and the barrier for electrons is 1.1 eV in place of 2.8. Measured barriers are nearer the latter.", "method": "Plane-wave PAW DFT in our DFT code, with waves that fade out about a cutoff of 510 eV and end at 561, the one k-point (¼, ¼, ¼) and 0.01 eV of Gaussian smearing. The meta-GGA r²SCAN and the screened hybrid HSE06 each relaxed all the atoms, at a fixed lattice. The learned potential PET-MAD, which knows no charge, relaxed 8 starts of the bare defect and 12 with the passivant, and proposed their forms. Rough neutral single points, and then the relaxed states' orbitals, suggested which charges could be stable with the Fermi level between about -1.6 and 1.4 eV on HSE06's scale below. No charge past ±4 was tried, nor past ±2 in a cell that differs from the clean one only by an O atom or an added H. r²SCAN relaxed the likeliest forms, and any that were built by rule, with the charge +1, 0 or −1 when bare and 0, −1 or −2 with the passivant. HSE06 relaxed the lowest of them, and further starts. Each charge's lowest state was then solved again with a free spin and a search for lower electronic states. A charge counts only if it stays at the defect, and its periodic images are removed by this study's own solution of Komsa and Pasquarello's model for layered dielectrics. The single points are only of the charges that HSE06 holds. So small a cell can't show a shallow level. A layer's band edges are calculated apart, in the same functional on a k-mesh, and lined up by the potential at its inner atoms. They are the bulk material's, and lack a thin layer's confinement, though a monolayer's are those of the lone sheet. A crystal's have r²SCAN's shift from spin–orbit coupling, which nothing else has, and a glass's lie in the tails of its bands. No energy has vibrations or temperature.", "known_errors": "Against 10 measured activation energies of H₂'s reaction with dangling bonds and of the H's loss, with zero-point terms, HSE06 was 0.35 eV off on average (16% of their size). That missed our marks, but beat predicting no change between like cases. The others' mean misses were: HISS 0.36 eV (17%), r²SCAN 0.39 eV (18%). At the Si and Ge of a channel, its barriers counted from H₂ in the gas were on average 0.33 eV too low (21%), and its energies to free an H atom 0.48 eV too high (18%). Some of the measured barriers count from H₂ dissolved in the oxide, which could move that first error by 0.1 eV (6%) either way. Those are all in Si, SiGe, SiC or SiO₂, and no other material's, passivant's or step's energy was checked. r²SCAN's anharmonic X–H stretches were on average 2.6% from 12 measured ones, some of them on free surfaces. That failed our check, as it did no better between like cases than predicting no change. Against 10 measured levels of dangling bonds at Si and SiC under SiO₂, HSE06 was 0.58 eV off on average (28% of the gap). That failed our check, as it did no better between like cases than predicting no change. On Si its +1/0 levels were on average 0.31 eV too low (28%), and its 0/−1 levels 0.13 eV too high (12%). On SiC those of a C adatom over a second-layer C, which may not be the measured centre, were 2.01 eV too high (62%). Against 46 measured levels of main-group defects in bulk crystals, placed in the middle of such stacks' channels, HSE06 gave a value for 43, and was 0.13 eV off on average (7% of the gap). That missed our marks, but beat predicting no change between like cases. Against 24 measured levels of transition metals placed likewise, HSE06 was 0.18 eV off on average (13% of the gap). That passed our check. Against 9 measured levels in insulators, which are less surely assigned, HSE06 gave a value for 7, and was 0.54 eV off on average (8% of the insulator's calculated gap), mostly too low. That missed our marks, but beat predicting no change between like cases. Against 36 measured valence offsets at insulators, HSE06 was 0.73 eV off on average (36% of their size), mostly too low. That missed our marks, but beat predicting no change between like cases. HSE06's isotropic hyperfine couplings were a median of 22% from 9 measured ones. That missed our marks, but beat predicting no change between like cases. This stack's HSE06 barrier for holes from In₀.₅Ga₀.₅As into amorphous Al₂O₃, as a mean over its interfaces, is 1.17 eV (44%) over one laboratory's measurement. This stack's HSE06 barrier for electrons from the valence edge of In₀.₅Ga₀.₅As into amorphous Al₂O₃, as a mean over its interfaces, is 1.76 eV (52%) under the median of 2 laboratories' measurements. A 4×4 k-mesh moved r²SCAN's formation energies of seven defects by up to 0.03 eV (about 1%) in a stack on Si that is 12 Å wide, and a Si vacancy's by 0.18 eV (about 5%) in one of 11 Å. The search for forms had one round unless the method says two, and it can miss a lower one, above all in a glass. After one round, a harder search put some charge over 0.1 eV lower in r²SCAN in 18 of 70 random defects, by 0.55 eV on average (19% of those formation energies) and up to 1.3. After two, a third round did so in 8 of 50 others, by 0.47 eV on average (23% of those formation energies) and up to 1.0. A state with fewer than two unpaired electrons had our DFT code's light search for lower electronic states, and its standard one lowered none of 180 such states. In 139 defects, VASP's r²SCAN levels on the same structures differed by 0.02 eV on average (0.8% of the first layer's HSE06 gap). In 73 cases drawn at random, a wider search from another seed found a passivated form over 0.1 eV lower in r²SCAN for 21, by up to 3.44 eV (74% of its binding energy). In 69 cases, VASP's r²SCAN binding energy on the same structures differed by 0.03 eV on average (0.5%).", "notes": ["At a level outside the gap of In₀.₅Ga₀.₅As, one of the two charges would in time give its carrier to those bands. It stays at the defect here, since this thin cell's gap is wider or its own atoms hold it.", "Bare: In r²SCAN the search found a lower electronic state for charge +1, whose energy is given without a relaxation of its own.", "With the passivant: In HSE06's charge −2 the stack has rebonded well beyond the defect, and an atom over 5 Å away has moved by over 1 Å. Its energy and levels include that rearrangement."], "conventions": "Edges, levels and orbitals count from each functional's own valence edge of In₀.₅Ga₀.₅As, where that layer comes nearest to the bare defect. A built-in field makes that edge vary with depth, which moves any energy that changes the charge. A binding energy is what it takes to remove the passivant, and a reaction energy is negative where passivation gives energy off. A solid element has its r²SCAN structure, with rVV10 for As, a dense k-mesh, and no spin unless it's Cr, Mn, Fe, Co or Ni. An energy at an edge or at mid-gap has the Fermi level there in In₀.₅Ga₀.₅As, and each defect in its lowest held charge. Atoms keep their numbers in the clean stack, added ones follow those, and z runs across the layers. Each near atom is at its periodic image nearest the defect, so a bond may cross the cell's edge. An IAO charge is an atom's charge in our DFT code's intrinsic atomic orbitals.", "band_edges_eV": {"HSE06": {"In₀.₅Ga₀.₅As": {"valence": 0.0, "conduction": 0.52}, "amorphous Al₂O₃": {"valence": -4.07, "conduction": 1.37}}, "HISS": {"In₀.₅Ga₀.₅As": {"valence": 0.0, "conduction": 0.84}, "amorphous Al₂O₃": {"valence": -4.67, "conduction": 1.84}}, "TASK": {"In₀.₅Ga₀.₅As": {"valence": 0.0, "conduction": 0.83}, "amorphous Al₂O₃": {"valence": -3.77, "conduction": 2.35}}, "r²SCAN": {"In₀.₅Ga₀.₅As": {"valence": 0.0, "conduction": 0.19}, "amorphous Al₂O₃": {"valence": -3.41, "conduction": 0.96}}, "G₀W₀ from HSE06, in the bulk crystal, on HSE06's scale, with no like correction to the defect's levels": {"known_error": "G₀W₀'s edges aren't shown to be better than the hybrids'. It has no vertex terms or vibrations, its gap of Si is 1.41 eV, or 26% over the 1.12 measured at room temperature, and a start from r²SCAN made seven crystals' gaps 6 to 15% narrower.", "In₀.₅Ga₀.₅As": {"valence": -0.53}}}, "reaction_energy_at_mid-gap_eV": {"exchanging atoms with trigonal Se and grey As": {"HSE06": -1.07, "HISS": -1.11, "r²SCAN": -0.99}}, "effect on the gap of In₀.₅Ga₀.₅As": {"bare, it has a deep level in the gap; with the passivant, it has a deep level in the gap": ["HSE06", "HISS", "TASK"], "bare, it has the charge −1 across the gap, as a fixed charge or an ionised acceptor; with the passivant, it is neutral across the gap": ["r²SCAN"]}, "lowest_held_charges_as_the_Fermi_level_rises_through_that_gap": {"bare": {"HSE06": ["0", "−1"], "HISS": ["0", "−1"], "TASK": ["0", "−1"], "r²SCAN": ["−1"]}, "passivated": {"HSE06": ["0", "−2"], "HISS": ["0", "−2"], "TASK": ["0", "−2"], "r²SCAN": ["0"]}}, "charge_transition_levels_eV": {"passivated": {"0/−1, which are never the lowest together in HSE06": {"HSE06": 0.87, "HISS": 0.94, "TASK": 0.59}}}, "agreement_of_the_functionals": {"all_give_the_reaction_with_the_elements_one_sign": true}, "bare_at_mid-gap_in_HSE06": [{"charge": "−1", "net_spin_moment_mu_B": 0, "atoms": [{"atom": "As99", "bonds_angstrom": {"Ga92": 2.514, "As104": 2.521, "In91": 2.601}, "bond_angles_degrees": [96.7, 101.8, 112.6], "iao_charge": -0.21, "iao_charge_in_the_clean_stack": 0.06}], "largest_move_of_a_host_atom_angstrom": {"within 5 Å": 0.51, "beyond": 0.11}, "included_correction_for_periodic_images_eV": 0.05}], "passivated_in_HSE06": [{"charge": "0", "net_spin_moment_mu_B": 0, "atoms": [{"atom": "Se248", "bonds_angstrom": {"As104": 2.518, "Ga92": 2.617, "In91": 2.649}, "bond_angles_degrees": [100.3, 109.0, 116.1], "iao_charge": -0.15}], "new_bonds_angstrom": {"In91–Se248": 2.65, "Ga92–Se248": 2.62, "As104–Se248": 2.52}, "largest_move_of_a_host_atom_angstrom": {"within 5 Å": 0.08, "beyond": 0.04}, "included_correction_for_periodic_images_eV": 0.0, "near_atoms_angstrom": {"Se248": [0.0, 0.0, 0.0], "As104": [-1.99, 1.53], "Ga92": [1.98, 0.9, -1.45], "In91": [-1.12, -2.05, -1.25], "As83": [0.59, 2.32, -2.89], "In89": [-0.89, 3.59, -1.1], "O153": [0.59, -3.24, 2.02], "As88": [-2.7, -0.74, -2.84], "Al200": [1.31, -2.05, 3.3], "O170": [1.82, -0.38, 3.69], "As100": [3.82, 1.68, 0.13], "O229": [-0.43, -1.51, 3.87], "Ga96": [-3.89, 0.89, -1.39], "As84": [3.19, -0.81, -2.78], "As102": [-2.66, -3.37, 0.51], "O217": [-1.13, 0.99, 4.13], "In75": [-1.01, 0.75, -4.21]}}, {"charge": "−1", "net_spin_moment_mu_B": 1, "atoms": [{"atom": "Se248", "bonds_angstrom": {"Ga92": 2.424, "In91": 2.589}, "bond_angles_degrees": [106.2]}, {"atom": "As104", "bonds_angstrom": {"Ga96": 2.422, "In89": 2.653}, "bond_angles_degrees": [103.8], "iao_charge_in_the_clean_stack": -0.13}], "new_bonds_angstrom": {"In91–Se248": 2.59, "Ga92–Se248": 2.42}, "largest_move_of_a_host_atom_angstrom": {"within 5 Å": 0.38, "beyond": 0.21}, "hirshfeld_spins": {"As104": 0.66}, "hyperfine_couplings_MHz": [{"atom": "As104", "isotope": "As-75", "isotropic": -23.4, "principal_values": [-252.8, -247.7, 430.2]}, {"atom": "Ga96", "isotope": "Ga-69", "isotropic": -124.0, "principal_values": [-126.1, -123.9, -122.0]}, {"atom": "As88", "isotope": "As-75", "isotropic": 104.3, "principal_values": [95.1, 97.4, 120.4]}, {"atom": "Se248", "isotope": "Se-77", "isotropic": 53.4, "principal_values": [26.2, 26.8, 107.2]}], "included_correction_for_periodic_images_eV": 0.06}, {"charge": "−2", "net_spin_moment_mu_B": 0, "atoms": [{"atom": "Se248", "bonds_angstrom": {"Ga92": 2.407, "In91": 2.574}, "bond_angles_degrees": [105.9], "iao_charge": -0.34}, {"atom": "Al155", "bonds_angstrom": {"O226": 1.8, "O243": 1.827, "O174": 1.834, "O247": 1.851, "O139": 2.025}, "iao_charge": 1.33, "iao_charge_in_the_clean_stack": 1.34}, {"atom": "O164", "bonds_angstrom": {"Al192": 1.68, "Al235": 1.69}, "bond_angles_degrees": [122.5], "iao_charge": -0.95, "iao_charge_in_the_clean_stack": -0.92}, {"atom": "Al184", "bonds_angstrom": {"O215": 1.724, "O187": 1.763, "O172": 1.787, "O221": 1.85}, "bond_angles_degrees": [86.7, 88.4, 97.4, 111.0, 129.5, 131.0], "iao_charge": 1.38, "iao_charge_in_the_clean_stack": 1.35}, {"atom": "O214", "bonds_angstrom": {"Al179": 1.793, "Al135": 1.866, "Al113": 1.882}, "bond_angles_degrees": [102.9, 117.0, 119.8], "iao_charge": -0.89, "iao_charge_in_the_clean_stack": -0.86}], "new_bonds_angstrom": {"In91–Se248": 2.57, "Ga92–Se248": 2.41, "As104–Al225": 2.56, "O139–Al158": 2.13, "Al155–O247": 1.85, "Al166–O209": 2.04}, "broken_bonds_angstrom": {"Al155–O164": 3.31, "Al184–O214": 2.6}, "largest_move_of_a_host_atom_angstrom": {"within 5 Å": 0.83, "beyond": 1.07}, "included_correction_for_periodic_images_eV": 0.2}], "run_times": ["r²SCAN relaxation in our DFT code, 6 runs (246 to 247 atoms): 70 to 496 s each on 16 vCPUs (AMD EPYC).", "search of the defect's forms with the learned potential PET-MAD, 2 runs (246 atoms): 125 to 138 s each on 16 vCPUs (AMD EPYC).", "r²SCAN single point with a search for lower states in our DFT code (247 atoms): 108 s on 32 vCPUs (AMD EPYC).", "r²SCAN rough single points on the proposed forms in our DFT code, 2 runs (246 atoms): 52 to 202 s each on 16 vCPUs (AMD EPYC, Intel Xeon 6975P-C).", "r²SCAN single point with a search for lower states in our DFT code, 4 runs (246 atoms): 17 to 37 s each on one H100.", "r²SCAN single point with a search for lower states in our DFT code, 2 runs (246 atoms): 21 s each on one H200.", "HSE06 relaxation in our DFT code (247 atoms): 280 s on 32 vCPUs (AMD EPYC).", "HSE06 single point with a search for lower states in our DFT code, 4 runs (246 to 247 atoms): 54 to 70 s each on one H200.", "HSE06 relaxation in our DFT code, 3 runs (246 atoms): 25 to 45 s each on one H200.", "HISS single point with a search for lower states in our DFT code, 3 runs (246 to 247 atoms): 81 to 253 s each on one H200.", "HISS single point with a search for lower states in our DFT code, 4 runs (246 atoms): 71 to 79 s each on one H100.", "TASK single point with a search for lower states in our DFT code, 4 runs (246 to 247 atoms): 102 to 271 s each on 32 vCPUs (AMD EPYC).", "r²SCAN relaxation in our DFT code, 8 runs (246 to 247 atoms): 13 to 39 s each on one H100.", "HSE06 relaxation in our DFT code, 3 runs (246 atoms): 23 to 44 s each on one H100.", "HSE06 single point with a search for lower states in our DFT code, 3 runs (246 atoms): 55 to 64 s each on one H100.", "TASK single point with a search for lower states in our DFT code, 3 runs (246 atoms): 18 to 21 s each on one H100."]}